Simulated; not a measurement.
{"formula": "CeP2", "space_group": "Cc", "property": "magnetic ground state among collinear orders", "method": {"name": "r²SCAN", "program": "dft", "known_error": "On compounds of Ce, Yb and the actinides in our tests, it told rightly whether a magnet has a net moment or is an antiferromagnet in 29 of 41, and gave moments to 30 of 43 that have no magnetic order. Its competing phases and elements may have used any of our builds. Put on one zero, their energies agreed within 0.13 meV per atom in nine of ten, but about one magnetic run in fifty ended in another state."}, "notes": ["The moments are spins alone, and a site's is that within a sphere whose radius is about 0.4 of its atom's shortest bond.", "A label such as Ce1 counts that element's sites, in the structure's order.", "r²SCAN leaves the 4f electron of trivalent Ce at the Fermi level, which can make an insulator a metal. A partly filled 4f shell has several states in r²SCAN, and a calculation can end in one that is up to 0.1 eV per atom above the lowest.", "In our tests on intermetallic compounds and pnictides of trivalent Ce, HSE06 closed so narrow a gap in about half, and widened it in most others. So the gap in r²SCAN can be too wide as well as too narrow, and the crystal may be a metal.", "The moment on Ce is the spin alone, without the orbital moment, which opposes the spin and is usually larger."], "caution": "Some of these results are doubtful; see the notes after them.", "structure": {"cell": {"a": 12.41, "b": 13.841, "c": 8.743, "beta": 134.76}, "sites": [["Ce", "4a", 0, 0.0417, 0], ["Ce", "4a", 0.0724, 0.2731, 0.2998], ["Ce", "4a", 0.2776, 0.3084, 0.9049], ["Ce", "4a", 0.395, 0.0388, 0.1986], ["P", "4a", 0.0985, 0.1216, 0.7922], ["P", "4a", 0.1897, 0.3715, 0.1393], ["P", "4a", 0.2095, 0.4667, 0.3726], ["P", "4a", 0.2162, 0.1277, 0.6858], ["P", "4a", 0.2906, 0.1301, 0.3876], ["P", "4a", 0.3624, 0.255, 0.3196], ["P", "4a", 0.3639, 0.3841, 0.6738], ["P", "4a", 0.4633, 0.1323, 0.9738]], "relaxed_in": "r²SCAN", "starting_structure": "a calculated one from the Materials Project"}, "values": {"magnetic_order": "ferromagnetic", "kind_of_order_is_decided_in_this_method": false, "net_moment_μB_per_formula_unit": 1.0, "magnetisation_T": 0.17, "site_moments_μB": {"Ce1": 0.92, "Ce2": 0.91, "Ce3": 0.98, "Ce4": 0.97}, "list_of_orders": [{"order": "parallel spins", "energy_meV_per_magnetic_atom": 0}, {"order": "spins opposed in none of the Ce1–Ce2 pairs at 3.82 Å, none of the Ce1–Ce4 pairs at 3.88 Å and half of the Ce1–Ce3 pairs at 3.94 Å", "energy_meV_per_magnetic_atom": 1.9}, {"order": "spins opposed in half of the Ce1–Ce2 pairs at 3.82 Å, none of the Ce1–Ce4 pairs at 3.88 Å and none of the Ce1–Ce3 pairs at 3.94 Å", "energy_meV_per_magnetic_atom": 1.9}, {"order": "spins opposed in all of the Ce1–Ce2 pairs at 3.82 Å, all of the Ce1–Ce4 pairs at 3.88 Å and all of the Ce1–Ce3 pairs at 3.94 Å", "energy_meV_per_magnetic_atom": 3.3}]}, "ground_state": {"method": "r²SCAN", "program": "dft", "energy_above_hull_meV_per_atom": 0}, "notes_on_the_results": {"notes": ["By their coarse meshes of k-points, the list's energies can be several meV off.", "The magnetic order is undecided, since the lowest states are too close to rank with confidence. One of them has opposed spins and no net moment, and the values are for another.", "This is the lowest state found from 65 collinear starts. The list's distances and energies, per Ce, are from rougher runs with fewer k-points, on the structure relaxed from parallel spins. With the full k-points, and relaxed only where that promised a gain, the best other state (spins opposed in none of the Ce1–Ce2 pairs at 3.82 Å, none of Ce1–Ce4 at 3.88 Å and all of Ce1–Ce3 at 3.94 Å) lies 1.8 meV per Ce higher. The list leaves out further states, from +1.9 up."]}}